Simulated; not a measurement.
{"formula": "BaTiO3", "space_group": "R3m", "property": "point defect", "of": {"defect": "Ba vacancy"}, "method": {"name": "HSE06 supercell at one k-point, with the atoms relaxed from where r²SCAN left them after a search in PBEsol, and corrected for its size, with r²SCAN's changes of energy in a larger supercell of 130 atoms", "program": "VASP 6.6.1, with our DFT code for the band gap and the permittivities, and pydefect 0.10.1 for the correction", "known_error": "This sort of defect wasn't checked systematically, but donors' levels deeper than 0.1 eV were 0.3 eV from measured ones on average, and anion vacancies' 0.5 eV; those tests had no larger supercell and no relaxation in the hybrid."}, "notes": ["Charges from +2 to −2 were calculated, in a supercell of 60 atoms whose images lie 9.8 Å apart. There, at one mean-value k-point, away from Γ, VASP relaxed 38 defect structures with PBEsol, and then, with r²SCAN, the best at each charge that the defect held. A relaxation stops, often at its first step in the second functional, once it is predicted to gain under 4 meV more in the first or 8 meV in the second, and that gain is counted. One that runs out of steps may have up to 50 meV left. The size correction (after Kumagai and Oba) uses a static permittivity of 24 to 46 by axis.", "At a charge of 0 or above, the vacancy's holes can bond the anions around it in many ways. So further starting structures brought those anions together, or moved one towards the empty site. The most promising new structures, if any, were also relaxed in r²SCAN, and count where it finds them clearly lower. A still lower one isn't ruled out.", "Only the nearest neighbours are listed, so longer bonds may be left out.", "In such a compound of Ti, HSE06's gap may be too wide as well as too narrow, and the levels' depths err with it.", "The remaining notes are on the crystal's structure and ground state.", "The gap in r²SCAN is typically 20 to 30% too narrow, by our tests."], "caution": "Some of these results are doubtful; see the notes after them.", "structure": {"cell": {"a": 5.68, "c": 6.994}, "sites": [["Ba", "3a", 0, 0, 0], ["Ti", "3a", 0, 0, 0.4865], ["O", "9b", 0.1635, 0.8365, 0.3496]], "relaxed_in": "r²SCAN", "starting_structure": "a measured one from the Crystallography Open Database"}, "values": {"host_band_gap_eV": 4.2, "stable_charges": null, "transition_levels": [{"charges": "+2/-2", "above_valence_band_eV": null, "below_conduction_band_eV": null}]}, "ground_state": {"method": "r²SCAN", "program": "our DFT code", "energy_above_hull_meV_per_atom": 0, "magnetic_order": "none"}, "notes_on_the_results": {"notes": ["VASP then relaxed the perfect cell and five of the defect's structures in HSE06, on the same lattice. The perfect cell's atoms moved by up to 0.03 Å, which gained 0.13 eV, and the defect's structures were given the same moves beforehand. The valence-band top is the perfect cell's highest level, moved by r²SCAN's step from its k-point to the true top. The gap of 4.20 eV is HSE06's by our DFT code on r²SCAN's structure, plus the 0.24 eV by which relaxing widened it at the cell's k-point.", "The study in r²SCAN has these doubts. The closed shell at a charge of 0 came out unstable beside a stable open one, from whose structure it wasn't started. So a lower form or spin of it may have been missed, and its energy and levels aren't settled. The hybrid started only from its structures, so a level beside a charge of 0 isn't settled here either.", "With r²SCAN, VASP also relaxed the states that are stable or nearly so in a larger supercell, of 130 atoms whose images lie 12.7 Å apart, and corrected them likewise. That changed their energies by +0.03 eV at +2, +0.03 eV at +1, +0.08 eV at 0 and −0.01 eV at −2. HSE06 wasn't run in that cell, and its energies at those charges are given the same changes.", "As the Fermi level rises through the gap, the defect's charge seems to go from +2 to −2. (+2/−2) isn't settled, and came out 0.96 eV above the valence-band top and 3.24 eV below the conduction-band bottom. It takes more than one electron at once (negative U), and there the charge +1 lies 0.00 eV higher, 0 lies 0.30 eV higher and −1 lies 0.44 eV higher.", "Counting from the valence-band top, the study from r²SCAN's energies, in HSE06's gap of 3.96 eV on r²SCAN's structure, has (+2/+1) at 0.76 eV; (+1/−2) at 0.79 eV. Not all of that study's levels are settled.", "At a charge of −2, its 12 nearest O (at first 2.76 to 2.94 Å away) move about 0.05 Å outwards. At a charge of +2, one O atom nearby moves 1.8 Å towards the site, and then has 2 O at 1.45 Å.", "At a charge of 0 it can rearrange, but the best such structure that was found misses being stable by 0.30 eV where it comes nearest: one O atom nearby moves 1.3 Å, and then has 1 O at 1.46 Å.", "The defect's own relaxation in HSE06 gained 0.21 eV at +2, 0.16 eV at +1, 0.08 eV at 0, 0.34 eV at −1 and 0.36 eV at −2.", "The following capture's numbers are only for information, and aren't settled, since one of its two states isn't counted as stable. At a charge of +2 the defect can capture an electron from the conduction-band bottom, which frees 3.23 eV. Its luminescence isn't settled, since with the atoms held the charge of +1 didn't stay on the defect, so these numbers are only for information. The atoms then move, by 4.9 amu^½ Å in mass-weighted distance, and give 2.97 eV to phonons, so the emission peaks at 0.26 eV. Of that relaxation, 0.08 eV is the correction for the cell's size, mostly for the ions' polarisation beyond it. The motion and its forces are only those within the cell. By the forces that set off that motion, the phonons' mean energy is 13 meV, and so the Huang–Rhys factor is 228. That makes the band 0.46 eV wide at half its height in the cold, and 0.93 eV at 300 K. The two states' parabolas cross 0.01 eV up, which is the classical barrier to capture without light. Any error in HSE06's gap passes into these energies. This capture is at the level (+2/+1), 0.97 eV above the valence-band top and 3.23 eV below the conduction-band bottom. That isn't among the levels above, since the state at a charge of +1 misses being stable by 0.00 eV where it comes nearest. In that state, with one unpaired electron and 90% of the atoms' spin on two O, one O atom nearby moves 1.6 Å, and then has 1 O at 1.32 Å."]}, "run_times": {"this_property": ["Our DFT code, r²SCAN single point, 2 runs (5 atoms): 6 s (128 k-points) and 8 s (9×9×9 k-mesh) on 4 vCPUs (AMD EPYC).", "Our DFT code, HSE06 single point with band energies (5 atoms, 128 k-points, bands at 2 k-points): 14 s on 16 vCPUs (AMD EPYC).", "Our DFT code, r²SCAN single point with band energies (5 atoms, 250 k-points, bands at 4 k-points): 6 s on 4 vCPUs (AMD EPYC).", "Our DFT code, r²SCAN DFPT Γ-point phonons, permittivity and Born charges with their ground state (5 atoms, 128 k-points, further k-points of its own for the field's response): 19 s on 4 vCPUs (AMD EPYC).", "pydefect, finite-size charge corrections, 43 runs: 2 to 4 s each on 4 vCPUs, summing to 1.8 min.", "Its runs, timed or not, include those on the perfect crystal, and the semilocal search for the defect's structures."]}}